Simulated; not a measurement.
{"material": "amorphous Zr₅₅Hf₃₃Al₁₂ oxynitride with 36% N", "family": "amorphous high-κ oxides", "design": {"base": "Zr", "second": "Hf", "second_percent": 33, "third": "Al", "third_percent": 12, "fourth": null, "fourth_percent": 0, "nitrogen": 36}, "nominal_atomic_percent": {"Al": 4.54, "Hf": 12.48, "N": 22.38, "O": 39.79, "Zr": 20.8}, "method": "One cell of this glass, which learned potentials quenched from the melt and DFT then relaxed. One cell's values scatter about the glass's. Springs kept the hot anions from pairing. So fast a quench leaves more disorder than a real glass has, and the composition may really crystallise or unmix. VASP then calculated the cells in r²SCAN+rVV10 at one k-point, without spin. A cell counts as relaxed if no force is over 0.15 eV/Å. A learned potential proposes how the ions follow a strain or a field, and directions in which it slides are pinned. That can leave one cell's modulus a fifth too high. The moduli are Voigt's averages, an upper bound. Neighbours are counted within 1.32 times the cation's usual distance to its three nearest anions, and their means are over the cations. The mean bond length averages each kind of bond's median. The formation energy is from the elements' crystals and molecules, whose runs had their own cutoff and k-meshes, with no correction. The electrons' responses are plain r²SCAN's. The spectrum is of independent electrons on a finer mesh, with the empty bands raised by HSE06's shift. Tauc's line is fitted where α is 30,000 to 200,000 per cm, and no gap is given where it ends well below the cells' lowest transitions. The index is at 633 nm, from ε∞ in a finite field, with that spectrum's dispersion.", "check_against_measurements": {"summary": "Against measurements on dense films and bulk glasses of oxides and oxynitrides, this method's mean error, and its root-mean-square error in a change, were: density 1% low and 5% (45 cases); Young's modulus 18% low and 21% (29 cases); index 1% high and 3% (34 cases); dielectric constant κ 3% low and 37% (76 cases); Tauc gap 13% low and 23% (31 cases, and 1 with no value). Over amorphous materials of all sorts, they were 1% high and 2% for 50 bond lengths, and 1% high and 13% for 53 coordination numbers. No formation energy or thermal conductivity was compared.", "properties": {"density": {"bar": "met", "least_change_taken_as_resolved": "12%"}, "Young's modulus": {"bar": "missed, with an error in a change of 21% (23% among films), against a bar of 11% and 64% for predicting no change", "least_change_taken_as_resolved": "26%"}, "refractive index": {"bar": "missed, with an error in a change of 4.1% among films, against a bar of 3.5% and 19% for predicting no change", "least_change_taken_as_resolved": "7%"}, "dielectric constant κ": {"bar": "missed, with an error in a change of 37% (45% among films), against a bar of 15% and 90% for predicting no change", "least_change_taken_as_resolved": "57%"}, "Tauc gap": {"bar": "missed, with an error in a change of 23%, against a bar of 9% and 39% for predicting no change", "least_change_taken_as_resolved": "26%"}, "mean bond length": {"bar": "missed, with an error in a change of 2.7% among films, against a bar of 2% and 22% for predicting no change", "least_change_taken_as_resolved": "4%"}, "mean coordination number": {"bar": "missed, with an error in a change of 13% (15% among films), against a bar of 10% and 69% for predicting no change", "least_change_taken_as_resolved": "17%"}}}, "known_limit": "In the comparison with measurements, five of nine films with much La or Zr had a calculated κ of 1.6 to 1.8 times the measured one, though two of LaLuO₃ had a third too little. So a rise in κ that comes from adding either may not be real.", "atoms_in_the_cell": {"Al": 5, "Hf": 13, "N": 23, "O": 41, "Zr": 21}, "density_g_per_cm3": 6.584, "youngs_modulus_gpa": 134.171, "mean_coordination": 5.795, "mean_bond_length_angstrom": 2.114, "formation_energy_ev_per_atom": -2.848, "static_dielectric_constant": 22.736, "refractive_index": 2.344, "tauc_gap_ev": 3.469, "bulk_modulus_gpa": 120.366, "shear_modulus_gpa": 51.046, "electronic_dielectric_constant": 5.193, "hse06_gap_between_levels_at_gamma_ev": 3.684, "failures": [], "structure_from_the_learned_potential": {"cubic_cell_side_angstrom": 11.059, "positions_angstrom": {"Al": [[8.195, 2.947, 5.493], [1.1, 10.554, 7.204], [5.888, 6.227, 1.565], [1.469, 4.445, 8.858], [7.342, 5.775, 9.757]], "Hf": [[1.671, 1.471, 4.561], [8.903, 10.724, 10.482], [2.196, 5.257, 5.433], [7.347, 3.165, 2.353], [5.935, 9.314, 1.398], [3.927, 1.689, 8.314], [4.49, 4.511, 9.984], [6.695, 3.559, 7.815], [10.467, 5.483, 7.073], [0.081, 9.584, 1.767], [10.398, 1.717, 1.386], [5.595, 0.994, 10.862], [7.247, 0.161, 6.964]], "N": [[8.276, 1.96, 7.051], [4.39, 9.287, 4.668], [1.495, 6.552, 1.286], [4.544, 7.347, 2.058], [10.273, 7.792, 1.497], [9.621, 5.668, 3.384], [4.445, 8.348, 8.171], [6.492, 9.095, 6.913], [6.234, 6.983, 5.001], [2.78, 3.257, 9.101], [10.856, 3.735, 8.404], [6.931, 10.405, 10.948], [0.58, 2.982, 0.348], [9.556, 4.114, 5.838], [1.108, 3.208, 5.57], [3.375, 0.858, 10.296], [0.462, 0.809, 8.348], [7.268, 7.536, 9.108], [6.849, 4.179, 5.7], [4.871, 0.136, 1.575], [9.152, 5.834, 10.864], [0.281, 9.045, 3.643], [5.816, 5.273, 8.424]], "O": [[6.517, 10.082, 3.175], [3.396, 6.197, 9.79], [3.701, 4.352, 0.803], [9.915, 8.996, 10.09], [0.875, 0.36, 0.656], [2.16, 9.112, 7.01], [2.281, 6.917, 4.196], [8.366, 10.626, 5.362], [1.24, 4.666, 3.184], [0.753, 5.197, 10.305], [2.931, 0.433, 7.063], [4.916, 2.81, 6.949], [6.089, 5.468, 11.048], [8.116, 4.193, 9.169], [9.514, 1.565, 10.464], [2.053, 9.127, 1.21], [8.69, 2.603, 3.825], [3.734, 6.508, 6.392], [5.541, 0.207, 8.481], [6.917, 5.136, 2.553], [10.555, 9.296, 7.028], [4.612, 8.99, 10.874], [1.607, 5.597, 7.508], [6.655, 2.285, 0.785], [8.703, 6.579, 6.816], [5.524, 2.678, 9.46], [2.636, 0.347, 3.011], [9.165, 3.365, 1.371], [8.719, 8.09, 4.646], [5.94, 2.217, 3.511], [0.452, 0.28, 5.655], [1.674, 8.056, 9.846], [7.109, 7.602, 1.485], [3.923, 4.823, 4.392], [3.654, 1.818, 4.717], [0.285, 6.085, 5.358], [5.681, 0.316, 5.68], [10.489, 6.879, 8.603], [0.242, 1.973, 3.195], [9.538, 10.847, 1.464], [8.196, 10.269, 8.572]], "Zr": [[0.445, 6.89, 3.205], [3.116, 7.511, 0.4], [6.095, 9.218, 9.202], [1.778, 4.534, 1.183], [11.035, 7.12, 10.658], [9.862, 3.94, 10.353], [1.374, 1.619, 9.999], [10.584, 2.211, 7.106], [2.602, 7.483, 8.124], [4.757, 0.301, 3.69], [10.083, 9.584, 5.128], [5.038, 3.327, 4.971], [6.87, 9.022, 4.878], [2.923, 10.899, 1.03], [5.72, 6.941, 7.161], [8.099, 5.937, 4.964], [9.059, 8.281, 8.239], [10.582, 3.854, 4.067], [4.259, 9.878, 6.642], [4.248, 7.281, 4.151], [8.757, 6.449, 1.672]]}}, "structure_relaxed_by_dft": {"cubic_cell_side_angstrom": 11.049, "positions_angstrom": {"Al": [[8.177, 2.949, 5.491], [1.036, 10.517, 7.2], [5.895, 6.221, 1.574], [1.464, 4.44, 8.862], [7.337, 5.769, 9.764]], "Hf": [[1.693, 1.427, 4.58], [8.909, 10.726, 10.455], [2.186, 5.243, 5.426], [7.36, 3.174, 2.341], [5.952, 9.33, 1.387], [3.914, 1.701, 8.257], [4.484, 4.5, 9.98], [6.688, 3.56, 7.809], [10.454, 5.47, 7.077], [0.11, 9.594, 1.769], [10.412, 1.697, 1.4], [5.601, 1.017, 10.826], [7.235, 0.18, 6.964]], "N": [[8.265, 1.968, 7.052], [4.378, 9.272, 4.679], [1.505, 6.51, 1.28], [4.547, 7.341, 2.052], [10.314, 7.78, 1.505], [9.627, 5.657, 3.365], [4.424, 8.329, 8.177], [6.448, 9.098, 6.921], [6.22, 6.971, 5.0], [2.777, 3.243, 9.104], [10.848, 3.72, 8.395], [6.928, 10.398, 10.92], [0.601, 2.961, 0.355], [9.531, 4.124, 5.82], [1.088, 3.173, 5.59], [3.387, 0.861, 10.269], [0.454, 0.79, 8.354], [7.249, 7.531, 9.101], [6.838, 4.192, 5.709], [4.891, 0.174, 1.558], [9.133, 5.833, 10.864], [0.304, 9.042, 3.651], [5.816, 5.272, 8.44]], "O": [[6.495, 10.07, 3.17], [3.369, 6.168, 9.769], [3.721, 4.353, 0.828], [9.905, 8.987, 10.09], [0.906, 0.341, 0.653], [2.145, 9.124, 7.029], [2.274, 6.921, 4.226], [8.34, 10.609, 5.374], [1.264, 4.67, 3.223], [0.739, 5.168, 10.315], [2.916, 0.481, 6.961], [4.907, 2.826, 6.914], [6.081, 5.459, 0.002], [8.117, 4.199, 9.157], [9.508, 1.586, 10.459], [2.041, 9.074, 1.225], [8.685, 2.599, 3.833], [3.721, 6.472, 6.421], [5.517, 0.216, 8.465], [6.916, 5.139, 2.578], [10.527, 9.272, 7.021], [4.537, 9.066, 10.909], [1.592, 5.568, 7.499], [6.662, 2.323, 0.755], [8.704, 6.592, 6.809], [5.503, 2.687, 9.417], [2.652, 0.31, 3.003], [9.197, 3.344, 1.403], [8.692, 8.077, 4.603], [5.954, 2.231, 3.494], [0.407, 0.271, 5.66], [1.671, 8.049, 9.845], [7.095, 7.613, 1.463], [3.915, 4.855, 4.376], [3.657, 1.866, 4.663], [0.277, 6.061, 5.354], [5.676, 0.3, 5.664], [10.493, 6.871, 8.599], [0.278, 1.96, 3.198], [9.543, 10.837, 1.437], [8.181, 10.26, 8.555]], "Zr": [[0.458, 6.877, 3.221], [3.112, 7.477, 0.41], [6.073, 9.208, 9.191], [1.799, 4.494, 1.223], [11.042, 7.103, 10.645], [9.848, 3.921, 10.349], [1.39, 1.62, 9.997], [10.592, 2.195, 7.099], [2.581, 7.467, 8.117], [4.741, 0.333, 3.67], [10.063, 9.57, 5.112], [5.049, 3.36, 4.939], [6.837, 9.033, 4.884], [2.97, 10.834, 0.977], [5.7, 6.915, 7.158], [8.106, 5.951, 4.956], [9.05, 8.262, 8.255], [10.572, 3.842, 4.058], [4.222, 9.881, 6.633], [4.243, 7.272, 4.128], [8.758, 6.494, 1.673]]}}, "run_times": ["melt and quench on the learned potential PET-MAD-S 1.6 (with VASP's single points, to correct its pressure), 6 runs (98 to 103 atoms): 8,035 to 10,134 s each on 4 vCPUs (AMD EPYC).", "r²SCAN+rVV10 relaxation in VASP, 6 runs (98 to 103 atoms): 451 to 1,927 s each on 16 vCPUs (AMD EPYC, Intel Xeon).", "r²SCAN response to a field in VASP, 4 runs (98 to 103 atoms): 1,530 to 1,889 s each on 16 vCPUs (AMD EPYC, Intel Xeon).", "r²SCAN+rVV10 force constants in VASP, 4 runs (98 to 103 atoms): 444 to 1,410 s each on 16 vCPUs (AMD EPYC, Intel Xeon).", "r²SCAN+rVV10 elastic constants in VASP, 6 runs (98 to 103 atoms): 758 to 2,167 s each on 16 vCPUs (AMD EPYC, Intel Xeon).", "HSE06 levels in VASP, 4 runs (98 to 103 atoms): 196 to 310 s each on 16 vCPUs (AMD EPYC, Intel Xeon).", "r²SCAN optical spectrum in VASP, 4 runs (98 to 103 atoms): 464 to 785 s each on 16 vCPUs (AMD EPYC, Intel Xeon)."]}